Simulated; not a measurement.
{"formula": "HoCrO4", "space_group": "I4_122", "property": "lattice thermal conductivity", "of": {"temperature_K": 600}, "method": {"name": "the phonons' Boltzmann equation with three-phonon, four-phonon and isotope scattering but none by spins, and wave-like tunnelling between branches, on forces from r²SCAN+U", "program": "Our DFT code, phono3py 4.13 and FourPhonon 1.3, with our own scripts for the force constants", "known_error": "Our test against measurement left out runs that failed such a check."}, "notes": ["The forces are those of the ferromagnetic state that was calculated, at 0 K. Heat that the spins carry is left out, and so is their scattering of phonons. That scattering would lower the lattice's part, above all where the spins are disordered. In our test at 300 K, MnF₂, MnO and MnTe, and NiO and Fe₂O₃ with a U, came out at 0.7 to 1.4 times their measured conductivities, but Cr₂O₃ at 3.4 times.", "Wavevectors q are in the reciprocal axes of the conventional cell.", "Our tests of these vibrations against measurement had no crystal with a partly filled 4f shell in the core.", "The remaining notes are on the crystal's structure and ground state.", "Ho is calculated as trivalent, with its 4f electrons held in the core, so their moment and levels are left out. Its PAW file is pslibrary's, regenerated with an added f projector that was set by agreement with VASP.", "r²SCAN+U can choose the wrong magnetic order, or give one to a crystal that really has none.", "With a U, an order of the d orbitals can distort a crystal far more than it really does."], "caution": "Some of these results are doubtful; see the notes after them.", "structure": {"cell": {"a": 7.074, "c": 6.211}, "sites": [["Ho", "4a", 0, 0, 0], ["Cr", "4b", 0, 0, 0.5], ["O", "16g", 0.0049, 0.6835, 0.925]], "relaxed_in": "r²SCAN+U (U = 1 eV on Cr)", "starting_structure": "a measured one from the Crystallography Open Database"}, "values": {"conductivity_W_per_m_K": null}, "ground_state": {"method": "r²SCAN+U", "program": "our DFT code", "energy_above_hull_meV_per_atom": 0, "magnetic_order_without_4f_moments": "ferromagnetic"}, "notes_on_the_results": {"notes": ["Those differ slightly, which adds to the error of any difference between the runs, and can by itself fail a check.", "The conductivity isn't settled, since the fitted force constants miss the harmonic forces by 7.5%, where the limit is 5%. That is a failure of the fit, which in a magnet or a metal can come of the electrons changing their state as the atoms move.", "The fitted force constants miss the cubic forces by 28.0%, where the limit is 25%. That is a failure of the fit, which in a magnet or a metal can come of the electrons changing their state as the atoms move. The solution itself came to 3.11 W/(m K), as a mean over directions. That and the figures below may be far off, and count as no values. The force constants were fitted to the forces in 112 randomly displaced supercells, with Born charges found by perturbation theory in our DFT code with PBEsol+U, on the crystal as relaxed in that, with a U of 2.8 eV on Cr.", "By direction, the solution came to 2.66 W/(m K) in the plane of a and b, and 4.01 along c.", "The heat capacity is 2.93 MJ/(m³ K). In displacements as large as classical thermal motion's, the cubic forces are 22% of the harmonic ones. The strongest bonds set that figure, which says little of a loosely held atom. Over all the modes, most of which carry little heat, the phonons' widths are on average 5.5% of their frequencies. Four-phonon collisions make 11% of the scattering of those that carry the heat.", "Half of the heat is carried by phonons below 65 cm⁻¹, and nine tenths below 234, in a spectrum that reaches 948 and whose widest gap runs from 449 to 732. Half is carried by free paths of over 12 nm, in modes that hold 1.2% of the heat capacity. Half is carried by phonons that are faster than 2.9 km/s, and half by those that live longer than 3.4 ps. These medians follow whichever modes still carry the heat, so more scattering can raise them.", "By frequency, in steps of 100 cm⁻¹ from zero, the shares of the heat are 74, 14, 3, 3, 0, 0, 0 and 2%, with 3% above 800. By branch, counted from the lowest at each wavevector, the first 6 carry 30, 26, 21, 1, 2 and 3%, and the other 30 together 18%.", "These are the 8 modes with the largest shares of the heat on this mesh of 686 wavevectors, each with its number of equivalent wavevectors, its frequency, speed and lifetime, and their joint share: branch 3 at q = (1/7, 0, 1/7), ×8, 65 cm⁻¹, 6.2 km/s, 6.0 ps, 4.5%; branch 3 at q = (1/7, 0, 0), ×4, 43 cm⁻¹, 6.1 km/s, 9.5 ps, 3.6%; branch 3 at q = (1/7, 1/7, 1/7), ×8, 72 cm⁻¹, 5.8 km/s, 5.3 ps, 3.0%; branch 1 at q = (1/7, 0, 1/7), ×8, 25 cm⁻¹, 2.6 km/s, 19 ps, 2.6%; branch 2 at q = (1/7, 0, 1/7), ×8, 40 cm⁻¹, 3.9 km/s, 8.6 ps, 2.5%; branch 3 at q = (0, 0, 1/7), ×2, 56 cm⁻¹, 7.1 km/s, 7.8 ps, 2.4%; branch 2 at q = (1/7, 0, 0), ×4, 20 cm⁻¹, 2.8 km/s, 29 ps, 2.4%; branch 1 at q = (2/7, 1/7, 1/7), ×16, 48 cm⁻¹, 3.8 km/s, 5.3 ps, 2.1%. The modes nearest Γ also stand for the longer waves that the mesh misses, so their shares, and those of the lowest frequencies, depend on the mesh.", "It would be 15% higher without four-phonon scattering, the same with one isotope of each element, and the same by relaxation times. Tunnelling between modes gives 16% of it, or 0.50 W/(m K), which is left out of the shares of the heat above. Our own correction for the longest sound waves, which phono3py's mesh samples poorly, gives 10% of the conductivity. In grains of 100 nm, whose walls scatter every phonon, it is 2.65 W/(m K), or 85% as much. That includes 0.50 W/(m K) of tunnelling, which was calculated again with the walls' scattering added to the modes' widths. Of the heat in those grains, tunnelling aside, half is carried below 71 cm⁻¹ and nine tenths below 307, and the lowest three branches carry 71%. With tunnelling, the conductivity within such a grain is 2.28 W/(m K) along a, 2.28 along b and 3.41 along c. Tunnelling isn't calculated again for the mean values without four-phonon scattering and with one isotope of each element, but is held at 0.50 W/(m K).", "By the fitted force constants, the lowest optical mode at Γ is 93 cm⁻¹, moving the atoms mostly perpendicular to c, with 99% of its kinetic energy on O; and the lowest mode of the waves that double the cell, at the zone-boundary point q = (0, 0, 1), is 52 cm⁻¹, moving the atoms mostly perpendicular to c, with 66% of its kinetic energy on Ho, 18% on Cr and 16% on O. A mode can be low because its atoms are heavy, so these shares needn't show which atom is held most loosely.", "At 600 K its phonons are strongly damped. Heat then also shifts their frequencies, which is left out, and can change the value by a third or more. The 4f levels of Ho, which scatter phonons and hold heat in a real crystal, are left out.", "A separate calculation of its harmonic spectrum, by frozen waves, found no imaginary mode at its own wavevectors.", "The remaining notes are on the crystal's structure and ground state.", "The crystal's structure is within 0.1 Å of space group I4_1/amd.", "The crystal's relaxation began in space group I4_1/amd with 12 atoms in the primitive cell, and didn't keep that symmetry.", "In our tests on oxides of tetravalent or pentavalent Cr, so narrow a gap in r²SCAN with a U was typically a quarter of HSE06's. So it may be several times too narrow, though the only one that we could set against measurement was too wide."]}, "run_times": {"this_property": ["Drawing of randomly displaced supercells: 2 s on 4 vCPUs (AMD EPYC).", "Our DFT code, r²SCAN+U single point, 118 runs (spin-polarised): from 48 s (48 atoms, 3×3×3 k-mesh) to 12 min (60 atoms, 72 k-points) on 16 vCPUs, summing to 5.4 h.", "Our DFT code, r²SCAN+U single point, with its SCF unconverged, 4 runs (spin-polarised): from 13 min (60 atoms, 25 k-points) to 20 min (60 atoms, 36 k-points) on 16 vCPUs (AMD EPYC), summing to 64 min.", "Our DFT code, r²SCAN+U single point, 4 runs (spin-polarised): from 14 min (60 atoms, 25 k-points) to 44 min (60 atoms, 36 k-points) on 32 vCPUs (AMD EPYC), summing to 1.7 h.", "Our DFT code, PBEsol+U single point, 5 runs (12 atoms, spin-polarised): from 4 s (32 k-points, light settings) to 20 s (256 k-points) on 4 vCPUs (AMD EPYC), summing to 51 s.", "Our DFT code, PBEsol+U search for the lowest filling of the orbitals, 2 runs (12 atoms, 3×3×3 k-mesh, spin-polarised, light settings): 4 to 33 s each on 4 vCPUs (AMD EPYC).", "Our DFT code, PBEsol+U relaxation (12 atoms, 5×5×5 k-mesh, spin-polarised, 7 steps): 69 s on 4 vCPUs (AMD EPYC).", "Our DFT code, PBEsol+U relaxation (12 atoms, 256 k-points, spin-polarised, 2 steps): 20 s on 16 vCPUs (AMD EPYC).", "Our DFT code, PBEsol+U single point with band energies (12 atoms, 256 k-points, bands at 97 k-points, spin-polarised): 20 s on 16 vCPUs (AMD EPYC).", "Our DFT code, PBEsol+U single point with band energies, 2 runs (12 atoms, 256 k-points, spin-polarised): 35 s (bands at 39 k-points) and 46 s (bands at 10 k-points) on 4 vCPUs (AMD EPYC).", "Our DFT code, PBEsol+U DFPT permittivity and Born charges with their ground state (12 atoms, 256 k-points, 256-point k-mesh for the field's response in a reduced basis, 1,152-point k-mesh for the sum of the electric susceptibility, spin-polarised): 5.2 min on 16 vCPUs (AMD EPYC).", "phono3py and FourPhonon, phonon Boltzmann transport with three-phonon scattering and randomly sampled four-phonon processes, after a fit of force constants to given forces (12 atoms, 686 three-phonon q-points): 3.7 min on 16 vCPUs (AMD EPYC).", "Together these used 160 vCPU-hours."]}}